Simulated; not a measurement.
{"formula": "Er2Ge2O7", "space_group": "P4_12_12", "property": "point defect", "of": {"defect": "interstitial H"}, "method": {"name": "r²SCAN supercell at one k-point, searched from several starting structures in PBEsol, corrected for its size, and set against HSE06's band edges", "program": "VASP 6.6.1, with our DFT code for the band edges and the permittivity, and pydefect 0.10.1 for the correction", "known_error": "Hydrogen's levels were 0.07 eV from measured ones on average in eight semiconductors, though in wide gaps it came out deep where a shallow state is also seen; formation energies were 0.5 eV off for Schottky and Frenkel pairs, nearly all in halides, and a like calculation of neutral oxygen vacancies was 0.8 eV off."}, "notes": ["Charges from +1 to −1 were calculated, in a supercell of 88 atoms whose images lie 9.6 Å apart. There, at one mean-value k-point, away from Γ, VASP relaxed eleven defect structures with PBEsol, and then, with r²SCAN, the best at each charge that the defect held. A relaxation stops, often at its first step in the second functional, once it is predicted to gain under 4 meV more in the first or 8 meV in the second, and that gain is counted. One that runs out of steps may have up to 50 meV left. The size correction (after Kumagai and Oba) uses a static permittivity of 10.1 to 11.7 by axis.", "Aligned by the mean electrostatic potential, HSE06's valence-band top lies 0.79 eV below r²SCAN's, and its conduction-band bottom 0.34 eV above r²SCAN's, whose gap is 4.65 eV with the supercell's settings. The 4f electrons of Er are held in the core, so any band edge, level or trapping that they would bring is left out. Unless it is said below, a deep level stays put while those edges move, so its depth changes by that edge's shift.", "Only its likeliest places were calculated, so a lower one may have been missed. Only the nearest neighbours are listed, so longer bonds may be left out. HSE06 often makes so wide a gap too narrow, by a few tenths of an eV or, in the widest, by over 2 eV, so levels may lie further from one edge or both than is given, and one just inside the true gap may be missed. The edges' error also passes into the formation energies of charged states, and of those with a shallow or localised carrier.", "The remaining notes are on the crystal's structure and ground state.", "A real form can lie above another if it is made at high pressure or temperature. DFT can also misrank two forms, as r²SCAN puts rutile above anatase, and hcp Co above bcc.", "Er is calculated as trivalent, with its 4f electrons held in the core, so their moment and levels are left out. Its PAW file is pslibrary's, regenerated with an added f projector that was set by agreement with VASP.", "The gap in r²SCAN is usually too narrow, but the 4f levels that are left out, above all Pr's and Tb's, can really lie inside a wide gap, and make the real one narrower still."], "values": {"host_band_gap_eV": 5.77, "stable_charges": [1, -1], "transition_levels": [{"charges": "+1/-1", "above_valence_band_eV": 4.25, "below_conduction_band_eV": 1.53}], "formation_energy_with_fermi_level_at_valence_band_top_eV": {"+1": -2.44, "-1": 6.05}, "formation_energy_with_fermi_level_in_mid_gap_eV": 0.44, "growth_for_these_energies": {"favours_the_defect": "most", "chemical_potentials_from_elements_at_0_K_eV": {"H": -0.71}, "in_equilibrium_with": ["H₂ gas at 1000 K and 1 bar"]}}, "structure": {"cell": {"a": 6.754, "c": 12.304}, "sites": [["Er", "8b", 0.1265, 0.3546, 0.1145], ["Ge", "8b", 0.1005, 0.151, 0.6315], ["O", "4a", 0.8041, 0.8041, 0], ["O", "8b", 0.0342, 0.0778, 0.872], ["O", "8b", 0.0645, 0.6623, 0.179], ["O", "8b", 0.1432, 0.3192, 0.2942]], "relaxed_in": "r²SCAN", "starting_structure": "a measured one from the Crystallography Open Database"}, "ground_state": {"method": "r²SCAN", "program": "our DFT code", "energy_above_hull_meV_per_atom": 16, "magnetic_order_without_4f_moments": "none"}, "notes_on_the_results": {"notes": ["The level (+1/−1) takes more than one electron at once (negative U), and there the charge 0 lies 0.31 eV higher with its electron self-trapped (and its self-interaction taken out).", "At a charge of +1, it has 1 O at 1.06 Å. At a charge of −1, it has 1 Ge at 1.59 Å, and one O atom has moved 0.9 Å away from it.", "The following capture's numbers are only for information, and aren't settled, since one of its two states is never stable. At a charge of 0 the defect can capture a hole from the valence-band top, which frees 4.56 eV. The atoms then move, by 4.7 amu^½ Å in mass-weighted distance, and give 2.01 eV to phonons, so the emission peaks at 2.55 eV. Of that relaxation, 0.31 eV is the correction for the cell's size, mostly for the ions' polarisation beyond it. The motion and its forces are only those within the cell. By the forces that set off that motion, the phonons' mean energy is 57 meV, and so the Huang–Rhys factor is 35. That makes the band 0.79 eV wide at half its height in the cold, and 0.89 eV at 300 K. The two states' parabolas cross 0.81 eV up, which is the classical barrier to capture without light. Any error in HSE06's gap passes into these energies. This capture is at the level (+1/0), 4.56 eV above the valence-band top and 1.21 eV below the conduction-band bottom. That isn't among the levels above, since the state at a charge of 0 misses being stable by 0.31 eV where it comes nearest. In that state the electron traps itself. 38% of its orbital is on one Ge, with 39% in all on three O nearby. The Ge's 4 bonds to O, of 1.74 to 1.79 Å, lengthen by between 0.05 and 0.26 Å. The Ge moves 0.29 Å relative to those neighbours. Another bond of 1.06 Å, between one H and one O, lengthens by 0.47 Å.", "With the Fermi level at the valence-band top, the formation energy is 2.11 eV at a charge of 0. By these runs that charge is never stable.", "H₂ is taken as no richer than at 1000 K and 1 bar, and all else is at 0 K. Steam and hydrogen's other gaseous compounds are counted only as solids at 0 K, so in a crystal that hydrogen reduces easily the true formation energy is higher. With the Fermi level less than 2.44 eV above the valence-band top its energy is below zero, so it would form until it had pushed the Fermi level back.", "The remaining notes are on the crystal's structure and ground state.", "The crystal lies 16 meV per atom above another structure of this formula, one built by analogy with a form of Ho₂Ge₂O₇, in space group Fd-3m."]}, "run_times": {"this_property": ["Our DFT code, r²SCAN single point (44 atoms, 16 k-points): 27 s on 4 vCPUs (Intel Xeon).", "Our DFT code, HSE06 single point (44 atoms, 8 k-points): 1.7 min on 16 vCPUs (Intel Xeon).", "Our DFT code, r²SCAN single point with band energies (44 atoms, 75 k-points, bands at 4 k-points): 20 s on 16 vCPUs (Intel Xeon).", "Our DFT code, r²SCAN DFPT Γ-point phonons, permittivity and Born charges with their ground state (44 atoms, 16 k-points, 72-point k-mesh for the field's response in a reduced basis): 38 min on 16 vCPUs (Intel Xeon).", "pydefect, finite-size charge corrections, 18 runs: 2 to 4 s each on 4 vCPUs (AMD EPYC), summing to 46 s.", "Its runs, timed or not, include those on the perfect crystal, and any on an element, but not those behind its hull of competing phases."]}}